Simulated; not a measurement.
{"formula": "Tl2WO4", "space_group": "P-3m1", "property": "electronic permittivity and Born charges", "method": {"name": "HSE06 perturbation theory, with the ions held, on the structure from r²SCAN", "program": "dft", "known_error": "In our tests of HSE06 on 19 crystals without moments, the electronic permittivity was typically 2% from the measured one, and at worst 35% too low."}, "notes": ["The indices and the reflectance, at normal incidence, hold well below the gap and above the vibrations, and the polarisability is by Clausius and Mossotti's relation. A single permittivity is a mean over directions, and the single index and the reflectance follow from the mean electronic permittivity. The principal indices are listed lowest first, and the birefringence is their spread.", "Tensors have x along a and y in the plane of a and b, and a Born tensor is that of the atom at its site's listed position, with a row for each direction of the field. An element's sites are numbered in the structure's order.", "The values leave out spin–orbit coupling.", "The remaining notes are on the crystal's structure and ground state.", "A real form can lie above another if it is made at high pressure or temperature. DFT can also misrank two forms, as r²SCAN puts rutile above anatase, and hcp Co above bcc.", "In a wide-gap oxide of Ti, V, Nb, Ta, Mo or W, the gap in r²SCAN is typically 0 to 15% below the measured edge of absorption, by our tests.", "With spin–orbit coupling a gap in r²SCAN is usually too narrow, so it needn't be nearer the real one than the gap without."], "caution": "Some of these results are doubtful; see the notes after them.", "values": {"electronic_permittivity": 3.83, "refractive_index": 1.96, "principal_refractive_indices": [1.954, 1.954, 1.965], "birefringence": 0.011, "reflectance_below_the_gap": 0.105, "electronic_polarisability_Å3_per_formula_unit": 16.2, "electronic_permittivity_tensor": [[3.82, 0, 0], [0, 3.82, 0], [0, 0, 3.86]], "born_charges_e": [{"site": "Tl1", "mean": 2.08, "tensor": [[1.66, 0, 0], [0, 1.66, 0], [0, 0, 2.91]]}, {"site": "Tl2", "mean": 1.76, "tensor": [[1.68, 0, 0], [0, 1.68, 0], [0, 0, 1.9]]}, {"site": "Tl3", "mean": 1.86, "tensor": [[1.62, 0, 0], [0, 1.62, 0], [0, 0, 2.33]]}, {"site": "W", "mean": 3.99, "tensor": [[4.08, 0, 0], [0, 4.08, 0], [0, 0, 3.8]]}, {"site": "O1", "mean": -1.91, "tensor": [[-0.78, 0, 0], [0, -0.78, 0], [0, 0, -4.16]]}, {"site": "O2", "mean": -1.95, "tensor": [[-2.77, 0.99, 0.78], [0.99, -1.63, -0.45], [0.68, -0.4, -1.46]]}]}, "measured": ["Measured on Tl2WO4 (phase not stated): refractive index 2.08 (at 589 nm)."], "structure": {"cell": {"a": 6.226, "c": 8.34}, "sites": [["Tl", "1a", 0, 0, 0], ["Tl", "1b", 0, 0, 0.5], ["Tl", "2d", "1/3", "2/3", 0.1805], ["W", "2d", "1/3", "2/3", 0.6826], ["O", "2d", "1/3", "2/3", 0.4683], ["O", "6i", 0.1786, 0.8214, 0.7566]], "relaxed_in": "r²SCAN", "starting_structure": "a calculated one from the Materials Project"}, "ground_state": {"method": "r²SCAN", "program": "dft", "energy_above_hull_meV_per_atom": 10, "magnetic_order": "none"}, "notes_on_the_results": {"notes": ["The structure's stability wasn't tested in HSE06. In r²SCAN a vibration at Γ is imaginary, at 72i cm⁻¹.", "The remaining notes are on the crystal's structure and ground state.", "The crystal lies 10 meV per atom above another structure of this formula, one built by analogy with a form of Tl₂MoO₄, in space group C2."]}, "run_times": {"this_property": ["HSE06 single point (14 atoms, 18 k-points): 6 s on 16 vCPUs (AMD EPYC).", "HSE06 DFPT permittivity and Born charges with their ground state (14 atoms, 18 k-points, further k-points of its own for the field's response): 27 s on 16 vCPUs (AMD EPYC).", "Together these used 8.8 vCPU-minutes."]}}